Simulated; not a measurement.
{"formula": "ZnS", "space_group": "P3m1", "property": "Bader charges", "method": {"name": "r²SCAN, with Bader's analysis of the density", "program": "our DFT code", "known_error": "In our tests on over 100 crystals, our DFT code's and VASP's mean charges of an element differed by 0.01 e in the median, and by about 0.3 e at most, in perchlorates, where our DFT code's match a calculation with all the electrons."}, "notes": ["A Bader charge is not an oxidation state: in a salt it's usually smaller, and in an alloy it also counts how the atoms share the space.", "Our own script averages the atoms' charges, and gives any maximum of the density on a bond between two like atoms of a non-metal or metalloid to those atoms.", "The remaining notes are on the crystal's structure and ground state.", "The gap in r²SCAN is typically 20 to 30% too narrow, by our tests."], "structure": {"cell": {"a": 3.809, "c": 43.623}, "sites": [["Zn", "1a", 0, 0, 0], ["Zn", "1a", 0, 0, 0.143], ["Zn", "1a", 0, 0, 0.2861], ["Zn", "1a", 0, 0, 0.4291], ["Zn", "1a", 0, 0, 0.6431], ["Zn", "1a", 0, 0, 0.786], ["Zn", "1b", "1/3", "2/3", 0.0714], ["Zn", "1b", "1/3", "2/3", 0.2145], ["Zn", "1b", "1/3", "2/3", 0.3576], ["Zn", "1b", "1/3", "2/3", 0.5718], ["Zn", "1b", "1/3", "2/3", 0.8573], ["Zn", "1c", "2/3", "1/3", 0.5004], ["Zn", "1c", "2/3", "1/3", 0.7145], ["Zn", "1c", "2/3", "1/3", 0.9287], ["S", "1a", 0, 0, 0.0535], ["S", "1a", 0, 0, 0.1966], ["S", "1a", 0, 0, 0.3396], ["S", "1a", 0, 0, 0.4826], ["S", "1a", 0, 0, 0.6966], ["S", "1a", 0, 0, 0.8395], ["S", "1b", "1/3", "2/3", 0.125], ["S", "1b", "1/3", "2/3", 0.2681], ["S", "1b", "1/3", "2/3", 0.4112], ["S", "1b", "1/3", "2/3", 0.6253], ["S", "1b", "1/3", "2/3", 0.9108], ["S", "1c", "2/3", "1/3", 0.5539], ["S", "1c", "2/3", "1/3", 0.7681], ["S", "1c", "2/3", "1/3", 0.9822]], "relaxed_in": "r²SCAN", "starting_structure": "a calculated one from the Materials Project"}, "values": {"mean_charges_e": {"Zn": 0.97, "S": -0.97}, "mean_basin_volumes_Å3": {"Zn": 13.1, "S": 26.1}}, "ground_state": {"method": "r²SCAN", "program": "our DFT code", "energy_above_hull_meV_per_atom": 0, "magnetic_order": "none"}, "run_times": {"this_property": ["Our DFT code, r²SCAN single point with Bader charges (28 atoms, 100 k-points): 17 s on 16 vCPUs (AMD EPYC)."]}}